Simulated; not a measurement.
{"series": "Interstitials at interface 1, in a stack of amorphous HfO₂ between TaN(001) electrodes, by the element", "what_changes": "the element", "about": "These values are gathered from the members' own records, and the series may have further members that aren't given here. A pair of members is compared in the methods that have both. The methods disagree on it if two put it in opposite orders, each by more than any stated margin, and it's otherwise too close to tell if one is within that margin. Signs are counted likewise. A percentage is null where the mean size is within the margin. Agreement between methods doesn't show that they're right.", "quantities": [{"quantity": "the formation energy at the electrode's Fermi level, with atoms from their elements, in eV", "methods_and_checks": ["Plane-wave PAW DFT, with waves that fade out about a cutoff of 510 eV and end at 561, a shifted 2×2×1 k-mesh and 0.2 eV of Gaussian smearing, extrapolated to none. The meta-GGA r²SCAN relaxed all the atoms, and so did the screened hybrid HSE06 for a defect that was put over 3.5 Å into the oxide. The other values, with the meta-GGA LAK's and the GGA PBEsol's, are single points on r²SCAN's structures. Each functional's last run had a search for lower electronic states, and a free spin unless a note says otherwise. A hybrid gives the oxide the widest gap of these, and is the least suited to the metal. Against 10 measured barriers for electrons, in stacks with stoichiometric interfaces, HSE06 was 1.34 eV off on average (42% of their size), mostly too low. That failed our check, as it did no better between like cases than predicting no change. Against 8 measured barriers for electrons, in stacks with oxidised interfaces, HSE06 was 0.80 eV off on average (25% of their size), mostly too low. That failed our check, as it did no better between like cases than predicting no change. A defect's shift of the barrier had the measured sign in 9 of 9 cases in HSE06, as a median over sites, though 7 of those medians were under 0.1 eV. No formation energy or size of a shift was checked. The cell is neutral, so any charge on the defect comes from the electrodes, whose Fermi level sets it. Every value is for this cell's 8.0 × 10¹³ defects per cm², with no correction to a lone defect. Inside the oxide that density favours smaller charges, lowers a positive defect's levels and raises a negative one's. No value has vibrations or temperature. "], "members": [{"member": "H, 2.1 Å from the electrode's outer plane at interface 1", "note": "The barrier's shift is this form's, and not the defect's in general. In r²SCAN another form, in which no atom has left its site, is 0.22 eV higher, and at this cell's density shifts it by −0.04 eV instead of +0.11.", "HSE06": -0.53, "LAK": -0.65, "r²SCAN": -0.6, "PBEsol": -0.41}, {"member": "N, 2.1 Å from the electrode's outer plane at interface 1", "note": "In PBEsol the oxide's inner atoms hold a little charge at the Fermi level, in the tails of the electrode's states or in states of their own.", "HSE06": -2.75, "LAK": -2.85, "r²SCAN": -2.98, "PBEsol": -2.84}, {"member": "O, 2.1 Å from the electrode's outer plane at interface 1", "HSE06": -5.04, "LAK": -5.27, "r²SCAN": -5.3, "PBEsol": -4.93}], "agreement": {"margin": 0.05, "all methods": {"on_each_member's_sign": {"agree": 3, "disagree": 0}, "on_each_pair's_order": {"agree": 3, "disagree": 0}}, "LAK against HSE06": {"on_each_member's_sign": {"agree": 3, "disagree": 0}, "on_each_pair's_order": {"agree": 3, "disagree": 0}, "mean_difference": -0.15, "mean_absolute_difference_as_percent_of_the_mean_size": 5.4, "mean_absolute_difference_in_changes_between_members_as_percent_of_their_mean_size": 2.9}, "r²SCAN against HSE06": {"on_each_member's_sign": {"agree": 3, "disagree": 0}, "on_each_pair's_order": {"agree": 3, "disagree": 0}, "mean_difference": -0.187, "mean_absolute_difference_as_percent_of_the_mean_size": 6.7, "mean_absolute_difference_in_changes_between_members_as_percent_of_their_mean_size": 4.2}, "PBEsol against HSE06": {"on_each_member's_sign": {"agree": 3, "disagree": 0}, "on_each_pair's_order": {"agree": 3, "disagree": 0}, "mean_difference": 0.0467, "mean_absolute_difference_as_percent_of_the_mean_size": 3.8, "mean_absolute_difference_in_changes_between_members_as_percent_of_their_mean_size": 4.7}}}, {"quantity": "the shift of the electron barrier at the nearer interface, in eV", "methods_and_checks": ["Plane-wave PAW DFT, with waves that fade out about a cutoff of 510 eV and end at 561, a shifted 2×2×1 k-mesh and 0.2 eV of Gaussian smearing, extrapolated to none. The meta-GGA r²SCAN relaxed all the atoms, and so did the screened hybrid HSE06 for a defect that was put over 3.5 Å into the oxide. The other values, with the meta-GGA LAK's and the GGA PBEsol's, are single points on r²SCAN's structures. Each functional's last run had a search for lower electronic states, and a free spin unless a note says otherwise. A hybrid gives the oxide the widest gap of these, and is the least suited to the metal. Against 10 measured barriers for electrons, in stacks with stoichiometric interfaces, HSE06 was 1.34 eV off on average (42% of their size), mostly too low. That failed our check, as it did no better between like cases than predicting no change. Against 8 measured barriers for electrons, in stacks with oxidised interfaces, HSE06 was 0.80 eV off on average (25% of their size), mostly too low. That failed our check, as it did no better between like cases than predicting no change. A defect's shift of the barrier had the measured sign in 9 of 9 cases in HSE06, as a median over sites, though 7 of those medians were under 0.1 eV. No formation energy or size of a shift was checked. The cell is neutral, so any charge on the defect comes from the electrodes, whose Fermi level sets it. Every value is for this cell's 8.0 × 10¹³ defects per cm², with no correction to a lone defect. Inside the oxide that density favours smaller charges, lowers a positive defect's levels and raises a negative one's. No value has vibrations or temperature. "], "members": [{"member": "H, 2.1 Å from the electrode's outer plane at interface 1", "note": "The barrier's shift is this form's, and not the defect's in general. In r²SCAN another form, in which no atom has left its site, is 0.22 eV higher, and at this cell's density shifts it by −0.04 eV instead of +0.11.", "HSE06": 0.11, "LAK": 0.11, "r²SCAN": 0.11, "PBEsol": 0.11}, {"member": "N, 2.1 Å from the electrode's outer plane at interface 1", "note": "In PBEsol the oxide's inner atoms hold a little charge at the Fermi level, in the tails of the electrode's states or in states of their own.", "HSE06": 0.18, "LAK": 0.13, "r²SCAN": 0.13, "PBEsol": 0.1}, {"member": "O, 2.1 Å from the electrode's outer plane at interface 1", "HSE06": -0.04, "LAK": -0.06, "r²SCAN": -0.04, "PBEsol": -0.03}], "agreement": {"margin": 0.02, "all methods": {"on_each_member's_sign": {"agree": 3, "disagree": 0}, "on_each_pair's_order": {"agree": 2, "disagree": 0, "too_close_to_tell": 1}}, "LAK against HSE06": {"on_each_member's_sign": {"agree": 3, "disagree": 0}, "on_each_pair's_order": {"agree": 2, "disagree": 0, "too_close_to_tell": 1}, "mean_difference": -0.0233, "mean_absolute_difference_as_percent_of_the_mean_size": 21.2, "mean_absolute_difference_in_changes_between_members_as_percent_of_their_mean_size": 22.7}, "r²SCAN against HSE06": {"on_each_member's_sign": {"agree": 3, "disagree": 0}, "on_each_pair's_order": {"agree": 2, "disagree": 0, "too_close_to_tell": 1}, "mean_difference": -0.0167, "mean_absolute_difference_as_percent_of_the_mean_size": 15.2, "mean_absolute_difference_in_changes_between_members_as_percent_of_their_mean_size": 22.7}, "PBEsol against HSE06": {"on_each_member's_sign": {"agree": 3, "disagree": 0}, "on_each_pair's_order": {"agree": 2, "disagree": 0, "too_close_to_tell": 1}, "mean_difference": -0.0233, "mean_absolute_difference_as_percent_of_the_mean_size": 27.3, "mean_absolute_difference_in_changes_between_members_as_percent_of_their_mean_size": 40.9}}}]}